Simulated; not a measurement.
{"formula": "Ti2NiIr2CuAl2", "space_group": "P-4m2", "property": "magnetic ground state among collinear orders", "method": {"name": "r²SCAN", "program": "dft", "known_error": "On metals of V to Ni other than oxides and halides in our tests, it told rightly whether a magnet has a net moment or is an antiferromagnet in 82 of 96, made strong magnets' net moments 14% too large on average, and gave moments to 13 of 22 that have no magnetic order. Its competing phases and elements may have used one too. Put on one zero, their energies agreed within 0.13 meV per atom in nine of ten, but about one magnetic run in fifty ended in another state."}, "notes": ["The moments are spins alone, and a site's is that within a sphere whose radius is about 0.4 of its atom's shortest bond.", "The values with spin–orbit coupling rest on a further run, with no atom moved and the spins started along c. All the others leave it out.", "Plain r²SCAN's moments in the antiferromagnetic metals that we tested were about right where the measured ones are large, but 1 to 2 μB too high where those are about 2 μB or less. Plain r²SCAN also gives moments, small or large, to many metals that have no magnetic order."], "caution": "Some of these results are doubtful; see the notes after them.", "structure": {"cell": {"a": 4.263, "c": 6.045}, "sites": [["Ti", "2g", 0, 0.5, 0.2478], ["Ni", "1a", 0, 0, 0], ["Ir", "1b", 0.5, 0.5, 0], ["Ir", "1d", 0, 0, 0.5], ["Cu", "1c", 0.5, 0.5, 0.5], ["Al", "2g", 0, 0.5, 0.7507]], "relaxed_in": "r²SCAN", "starting_structure": "a calculated one from the Open Quantum Materials Database"}, "values": {"magnetic_order": "antiferromagnetic", "kind_of_order_is_decided_in_this_method": true, "net_moment_μB_per_formula_unit": 0.0, "site_moments_μB": {"Ti": [0.08, -0.08, 0.0], "Ni": [0.77, -0.77]}, "with_spin_orbit": {"sizes_of_spin_moments_μB": {"Ni": 0.76}}, "without_it_on_the_same_k_points": {"sizes_of_spin_moments_μB": {"Ni": 0.76}}, "list_of_orders": [{"order": "the ground state's order (spins opposed in half of the Ni–Ni pairs at 4.28 Å and all at 5.99 Å)", "energy_meV_per_magnetic_atom": -96}, {"order": "spins opposed in half of the Ni–Ni pairs at 4.28 Å and none at 5.99 Å", "energy_meV_per_magnetic_atom": -47}, {"order": "spins opposed in none of the Ni–Ni pairs at 4.28 Å and all at 5.99 Å (0.4 μB on Ni)", "energy_meV_per_magnetic_atom": -7.1}, {"order": "spins opposed in all of the Ni–Ni pairs at 4.28 Å and all at 5.99 Å (0.3 μB on Ni)", "energy_meV_per_magnetic_atom": -5.6}, {"order": "no moments", "energy_meV_per_magnetic_atom": 0}]}, "ground_state": {"method": "r²SCAN", "program": "dft", "energy_above_hull_meV_per_atom": 0}, "notes_on_the_results": {"notes": ["By their coarse meshes of k-points, the list's energies can be several meV off.", "Spins are opposed in half of the Ni–Ni pairs at 4.26 Å and in all at 6.03 Å. The spins form alternating (101) layers, 3.5 Å apart. Only some starts reach its moments, and DFT often gives such a metal moments that the real one lacks, so this one's may not be real.", "This is the lowest state found from nine collinear starts. The list's distances and energies, per Ni, are from rougher runs with fewer k-points, on the structure relaxed from parallel spins. With the two compared states relaxed and with the full k-points, this state lies 92 meV per Ni below the state without moments."]}}